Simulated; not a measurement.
{"formula": "ZnSn2F6", "space_group": "P2_1/c", "property": "Seebeck coefficient against doping and temperature", "of": {"carriers": "electrons"}, "method": {"name": "Boltzmann equation at a constant relaxation time, on r²SCAN's bands with spin–orbit coupling", "program": "The DFT code and BoltzTraP2 26.3.1", "known_error": "In our only tests with gaps over 1 eV in r²SCAN, on three oxides and TiCoSb, whose gaps reach 2.2 eV, it fell short of all 14 measured coefficients, typically by a third."}, "notes": ["BoltzTraP2 interpolated the bands from 225 k-points that symmetry leaves distinct, and misses further points near the edges by about 1 meV.", "Each mass is that of one parabolic band with as many electrons and the same conductivity or Seebeck coefficient.", "The values without an axis are for grains of all orientations side by side. In so low a symmetry the axes are the conductivity's principal ones, which are found anew at each doping and temperature.", "While one sign of carrier conducts, the coefficient depends on how the relaxation time changes with energy, and not on its length. The second set of values has scattering in proportion to the density of states, which in doped crystals missed measurements by more, nearly always falling short, and sometimes had the wrong sign.", "The highest power factor is sought among the dopings of 10¹⁷ to 10²¹ per cm³ that give the coefficient the carriers' own sign, and leave the Fermi level within 0.5 eV of the gap.", "Doping only moves the Fermi level in the static crystal's bands, which is crude at 10²¹ per cm³. Phonon drag and polarons are left out, and whether the crystal can be so doped or so heated isn't calculated.", "The remaining notes are on the crystal's structure and ground state.", "The gap of a halide in r²SCAN is typically 25 to 35% too narrow, by our tests."], "values": {"net_doping_per_cm3": [1e+18, 1e+19, 1e+20, 1e+21], "seebeck_coefficient_microvolt_per_K": {"300 K": [-584, -388, -204, -66], "600 K": [-684, -486, -291, -117], "900 K": [-732, -534, -337, -149]}, "seebeck_coefficient_with_scattering_by_density_of_states_microvolt_per_K": {"300 K": [-508, -313, -141, -34], "600 K": [-616, -418, -228, -70], "900 K": [-672, -474, -279, -103]}, "seebeck_coefficient_by_axis_microvolt_per_K": {"best conducting": {"300 K": [-582, -385, -203, -68], "600 K": [-684, -486, -292, -118], "900 K": [-732, -534, -336, -148]}, "second": {"300 K": [-582, -385, -201, -61], "600 K": [-678, -480, -285, -110], "900 K": [-725, -527, -330, -144]}, "third": {"300 K": [-594, -397, -212, -69], "600 K": [-694, -496, -301, -124], "900 K": [-743, -545, -348, -159]}}, "conductivity_over_relaxation_time_1e18_per_ohm_m_s": {"300 K": [0.019, 0.19, 1.9, 19], "600 K": [0.019, 0.18, 1.8, 17], "900 K": [0.017, 0.17, 1.7, 16]}, "conductivity_over_relaxation_time_by_axis_1e18_per_ohm_m_s": {"best conducting": {"300 K": [0.025, 0.25, 2.5, 24], "600 K": [0.024, 0.24, 2.4, 23], "900 K": [0.022, 0.22, 2.2, 20]}, "second": {"300 K": [0.02, 0.2, 2.0, 19], "600 K": [0.019, 0.19, 1.9, 17], "900 K": [0.017, 0.17, 1.7, 15]}, "third": {"300 K": [0.012, 0.12, 1.2, 13], "600 K": [0.012, 0.12, 1.2, 12], "900 K": [0.012, 0.12, 1.2, 11]}}, "fermi_level_above_the_conduction_band_bottom_eV": {"300 K": [-0.1, -0.04, 0.03, 0.17], "600 K": [-0.27, -0.15, -0.03, 0.15], "900 K": [-0.46, -0.29, -0.1, 0.12]}, "conductivity_mass_in_electron_masses": {"300 K": [1.5, 1.5, 1.5, 1.5], "600 K": [1.5, 1.5, 1.5, 1.6], "900 K": [1.7, 1.7, 1.7, 1.8]}, "seebeck_mass_in_electron_masses": {"300 K": [2.0, 2.0, 2.1, 2.3], "600 K": [2.2, 2.2, 2.2, 2.2], "900 K": [2.1, 2.1, 2.1, 2.0]}, "highest_power_factor_over_relaxation_time_1e10_W_per_m_K2_s": {"300 K": 9.8, "600 K": 25, "900 K": 35}, "doping_at_that_power_factor_per_cm3": {"300 K": 4e+20, "600 K": 6e+20, "900 K": 8e+20}, "seebeck_coefficient_at_that_power_factor_microvolt_per_K": {"300 K": -120, "600 K": -148, "900 K": -170}, "gap_of_these_bands_eV": 4.35}, "structure": {"cell": {"a": 5.561, "b": 7.785, "c": 9.165, "beta": 124.12}, "sites": [["Zn", "2a", 0, 0, 0], ["Sn", "4e", 0.2749, 0.1281, 0.7435], ["F", "4e", 0.1853, 0.11, 0.2384], ["F", "4e", 0.2889, 0.6965, 0.6062], ["F", "4e", 0.2969, 0.1322, 0.9807]], "relaxed_in": "r²SCAN", "starting_structure": "a calculated one from the Alexandria database"}, "ground_state": {"method": "r²SCAN", "program": "dft", "energy_above_hull_meV_per_atom": 22, "magnetic_order": "none"}, "notes_on_the_results": {"notes": ["The bands have a gap of 4.35 eV, against a gap of 4.40 eV without spin–orbit coupling.", "Within 0.3 eV of their bottom, the conduction bands have minima at the zone-boundary point k = (0.5, 0.5, −0.5) (one valley) and at the zone-boundary point k = (0.5, 0.5, −0.5) (one valley, 0.05 eV higher). Here k is in the reciprocal axes of the conventional cell. Valleys with a barrier of under 15 meV between them count as one."]}, "run_times": {"this_property": ["r²SCAN+SOC single point with band energies, 3 runs (18 atoms, 36 k-points): from 15 s (bands at 21 k-points) to 43 s (bands at 202 k-points) on 16 vCPUs (AMD EPYC), summing to 81 s.", "BoltzTraP2, band interpolation and Boltzmann transport (18 atoms, 8 bands, 225 irreducible k-points): 6 s on 4 vCPUs (AMD EPYC).", "BoltzTraP2, band interpolation and search for valleys (18 atoms, 8 bands, 225 irreducible k-points): 4 s on 4 vCPUs (AMD EPYC).", "Together these used 22 vCPU-minutes."]}}